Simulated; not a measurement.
{"formula": "SmBr3", "space_group": "Cmcm", "property": "band gap under pressure", "method": {"name": "r²SCAN+rVV10, from cells of slightly less and more volume with the shape and atoms relaxed, at 0 K", "program": "our DFT code", "known_error": "In our tests of r²SCAN on nine mostly stiff crystals without moments, the gap's dE/d ln V was on average 1.0 eV from the measured one and its dE/dP 7 meV per GPa, though a soft crystal's error per GPa can be many times that; none of those tests used our PAW files with 4f in the core."}, "notes": ["Its molecules, chains or layers are only weakly bound to one another, so the modulus, and any slope per GPa, is rough.", "With 4f held in the core, the band edges are those of the other electrons, and the real crystal may have a 4f level between them.", "The remaining notes are on the crystal's structure and ground state.", "Only estimates put some other structures of this formula higher, so one may still be lower. They rest partly on a stored DFT result in VASP's r²SCAN+rVV10, shifted by a fit to the scale of our DFT code's r²SCAN+rVV10, and partly on a structure that a learned potential relaxed, and DFT didn't.", "Sm is calculated as trivalent, with its 4f electrons held in the core, so their moment and levels are left out. Its PAW file is pslibrary's, regenerated with an added f projector that was set by agreement with VASP.", "Sm's empty 4f level may really lie below the conduction band, and narrow the gap.", "The gap in r²SCAN+rVV10 is usually too narrow, unless a real 4f level lies inside it."], "structure": {"cell": {"a": 4.03, "b": 12.712, "c": 9.103}, "sites": [["Sm", "4c", 0, 0.2428, 0.25], ["Br", "4c", 0, 0.582, 0.25], ["Br", "8f", 0, 0.1458, 0.5657]], "relaxed_in": "r²SCAN+rVV10", "starting_structure": "a calculated one from the Materials Project"}, "values": {"gap_slope_with_pressure_meV_per_GPa": -138, "gap_slope_with_log_volume_eV": 3.08, "least_direct_gap_slope_with_log_volume_eV": 1.84, "hydrostatic_bulk_modulus_GPa": 22.3}, "ground_state": {"method": "r²SCAN+rVV10", "program": "our DFT code", "energy_above_hull_meV_per_atom": 0, "band_gap_eV": 3.03, "magnetic_order_without_4f_moments": "none"}, "notes_on_the_results": {"notes": ["With 2% less and more volume (steps of 0.02 in ln V), and the shape and atoms relaxed, the pressure changes by +0.49 and −0.40 GPa, which is a bulk modulus of 22.3 GPa. Each 1% of volume changes a by 0.08%, b by 0.73% and c by 0.19%.", "The r²SCAN+rVV10 gap changes by −63 meV when squeezed and by +61 meV when stretched, so dE/d ln V is 3.08 eV and dE/dP is −138.0 meV per GPa.", "The least direct gap changes by −36 meV when squeezed and by +37 meV when stretched, so its dE/d ln V is 1.84 eV and its dE/dP is −82.5 meV per GPa."]}, "run_times": {"this_property": ["Our DFT code, r²SCAN+rVV10 relaxation in a fixed cell, 6 runs (8 atoms, 162 k-points): from 9 s (1 step) to 14 s (4 steps) on 16 vCPUs (AMD EPYC), summing to 66 s.", "Our DFT code, r²SCAN+rVV10 single point with band energies, 3 runs (8 atoms, 40 k-points, bands at 29 k-points): 9 to 11 s each on 4 vCPUs (AMD EPYC), summing to 31 s.", "Together these used 20 vCPU-minutes."]}}